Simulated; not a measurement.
{"formula": "LaZn2PN4", "space_group": "I-42m", "property": "surface energy and band edges", "of": {"face": "(1 0 2)", "termination": "N, with N at 0.11 Å and LaZn2P at 0.24 Å beneath it as cut"}, "method": {"name": "r²SCAN on a slab, with HSE06 for the band edges that are marked so", "program": "dft", "known_error": "In our tests on ten faces, ionisation energies were on average 0.4 eV off in HSE06 and 0.8 in r²SCAN, and up to 1.1 and 1.7 too low (MgO), and seven faces' affinities 0.3 and 0.4 eV off on average, and up to 0.9 and 1.2; the surface energy is untested."}, "notes": ["The band edges are the crystal's own, and leave out the face's states in the gap.", "The cut breaks 12.2 La–N (2.51 to 2.89 Å), 6.1 Zn–N (2.07 Å) and 3.0 P–N (1.66 Å) bonds per nm², besides 12.2 La–Zn (3.14 Å) contacts, for the two new faces together.", "The slab is bare and stoichiometric. A learned potential (PET-OMat) chose its cut and starting positions, from which r²SCAN relaxed it, with its middle held. A reconstruction may have been missed.", "The remaining notes are on the crystal's structure and ground state.", "The gap in r²SCAN is typically 20 to 30% too narrow, by our tests."], "structure": {"cell": {"a": 5.23, "c": 6.98}, "sites": [["La", "2a", 0, 0, 0], ["Zn", "4d", 0, 0.5, 0.25], ["P", "2b", 0, 0, 0.5], ["N", "8i", 0.1849, 0.1849, 0.3655]], "relaxed_in": "r²SCAN", "starting_structure": "a calculated one from the Alexandria database", "slab": {"atoms": 96, "thickness_A": 17.4, "surface_cell": {"a": 5.23, "b": 12.58, "gamma": 90.0}}}, "values": {"surface_energy_J_per_m2": 1.55, "ionisation_energy_eV": 4.34, "electron_affinity_eV": 2.06, "ionisation_energy_hse06_eV": 4.78, "electron_affinity_hse06_eV": 1.57, "gap_at_face_eV": 2.1, "empty_surface_states_below_conduction_bottom_eV": 0.18, "tensile_surface_stress_averaged_over_directions_N_per_m": -0.3, "outer_atoms_move_out_from_slab_middle_A": {"N": -0.2}}, "ground_state": {"method": "r²SCAN", "program": "dft", "energy_above_hull_meV_per_atom": 0, "magnetic_order": "none"}, "run_times": {"this_property": ["The learned potential PET-OMat, first guess at the structure, which DFT may not use (8 atoms): 11 s on 4 vCPUs (AMD EPYC).", "The learned potential PET-OMat, screening and relaxations of candidate slabs, 3 runs (at most 128 atoms): from 43 s (1 face) to 6.7 min (13 faces) on 16 vCPUs, summing to 8.6 min.", "r²SCAN relaxation in a fixed cell, 6 runs (cell with vacuum): from 16 s (32 atoms, 12 k-points, 5 steps) to 61 s (96 atoms, 8 k-points, 6 steps) on 16 vCPUs (AMD EPYC), summing to 3.6 min.", "r²SCAN single point, 4 runs (cell with vacuum): from 19 s (48 atoms, 12 k-points) to 35 s (96 atoms, 8 k-points) on 16 vCPUs (AMD EPYC), summing to 1.8 min.", "r²SCAN single point, 8 runs: from 10 s (8 atoms, 136 k-points) to 43 s (48 atoms, 12 k-points, cell with vacuum) on 4 vCPUs (AMD EPYC), summing to 3.5 min.", "r²SCAN single point with band energies, 3 runs (cell with vacuum): from 19 s (48 atoms, 12 k-points, bands at 22 k-points) to 1.7 min (96 atoms, 8 k-points, bands at 18 k-points) on 16 vCPUs (AMD EPYC), summing to 3.2 min.", "r²SCAN single point with band energies, 2 runs (8 atoms, bands at 1 k-point): 6 s (75 k-points) and 7 s (5×5×5 k-mesh) on 4 vCPUs (AMD EPYC).", "HSE06 single point with band energies (8 atoms, 5×5×5 k-mesh, bands at 4 k-points): 12 s on 16 vCPUs (AMD EPYC).", "HSE06 single point, 3 runs (cell with vacuum): from 38 s (32 atoms, 6 k-points) to 60 s (48 atoms, 6 k-points) on 16 vCPUs (AMD EPYC), summing to 2.6 min.", "Together these used 5.6 vCPU-hours.", "These runs were for 3 cuts of its faces together."]}}